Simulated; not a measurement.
{"formula": "Pt12CuIn3", "space_group": "P4/mmm", "property": "plasma frequency and Fermi velocity", "method": {"name": "r²SCAN", "program": "The DFT code and BoltzTraP2 26.3.1", "known_error": "In our tests on 28 metals, its plasma frequencies missed the measured ones by 13% in the median and were mostly too high, most of all in the magnets Fe and FeSn, at 1.7 and 2.6 times the measured."}, "notes": ["BoltzTraP2 interpolated the bands from 1356 irreducible k-points. The sums over the Fermi surface are at 300 K, without spin–orbit coupling. The plasma frequency is Drude's, unscreened. All electrons are taken to have one mean free path λ, which isn't calculated. Correlations that make electrons heavier are left out."], "structure": {"cell": {"a": 3.988, "c": 15.845}, "sites": [["Pt", "1a", 0, 0, 0], ["Pt", "1b", 0, 0, 0.5], ["Pt", "2g", 0, 0, 0.245], ["Pt", "4i", 0, 0.5, 0.117], ["Pt", "4i", 0, 0.5, 0.3722], ["Cu", "1c", 0.5, 0.5, 0], ["In", "1d", 0.5, 0.5, 0.5], ["In", "2h", 0.5, 0.5, 0.2443]], "relaxed_in": "r²SCAN", "starting_structure": "a calculated one from the Alexandria database"}, "values": {"plasma_frequency_eV": 4.03, "rms_fermi_velocity_1e5_m_per_s": 3.12, "resistivity_times_mean_free_path_1e-16_ohm_m2": 10.5, "lowest_plasma_frequency_eV": 3.24, "highest_plasma_frequency_eV": 4.38, "resistivity_times_mean_free_path_along_best_axis_1e-16_ohm_m2": 9.06, "resistivity_times_mean_free_path_along_worst_axis_1e-16_ohm_m2": 15.5}, "ground_state": {"method": "r²SCAN", "program": "dft", "energy_above_hull_meV_per_atom": 18, "magnetic_order": "none"}, "notes_on_the_results": {"notes": ["The plasma frequency is 4.38 eV in the ab plane and 3.24 along c, with a root mean square of 4.03. On their own k-mesh, these sums have 1.01 states per eV and atom at the Fermi level.", "The resistivity times λ is 9.06 × 10⁻¹⁶ Ω m² in the ab plane and 15.5 along c, with a harmonic mean of 10.5."]}, "run_times": {"this_property": ["r²SCAN single point with band energies, 11 runs (16 atoms, 196 k-points): from 16 s (bands at 44 k-points) to 70 s (bands at 320 k-points) on 16 vCPUs, summing to 8.0 min.", "BoltzTraP2, band interpolation and Boltzmann transport, 5 runs (16 atoms): from 4 s (14 bands, 44 irreducible k-points) to 22 s (14 bands, 1,356 irreducible k-points) on 4 vCPUs (AMD EPYC), summing to 49 s.", "Together these used 2.2 vCPU-hours."]}}